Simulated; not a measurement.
{"formula": "NaVO3", "space_group": "C2/c", "property": "an error bar on a formation energy", "method": {"name": "BEEF-vdW's ensemble, starting from the crystal as relaxed in r²SCAN", "program": "VASP 6.6.1", "settings": {"compare": "elements"}, "run_in": "BEEF-vdW", "as_run": ["Energies in BEEF-vdW, by VASP. Each spread is one standard deviation over its ensemble of functionals, with the structures and densities held.", "The crystal was relaxed again in BEEF-vdW, without spin, as its ground state had no moments, and its volume grew by 8.0%."], "by_quantity": ["formation energy: BEEF-vdW, with its ensemble's spread"], "in_general": "The crystal, its elements and competing phases are relaxed in BEEF-vdW, which has an ensemble of variants (Wellendorff et al., 2012). All variants are GGAs with the same dispersion, so their spread misses shared errors. Of our 124 nonmagnetic compounds, 65% had a measured enthalpy within one spread. BEEF-vdW's formation enthalpies averaged 0.18 eV per atom too shallow for insulators, 0.12 for carbides, nitrides and borides, and about right for intermetallics. VASP gives the energies, their parts, forces and stresses, and ASE makes the ensemble's members from the parts. Our own scripts step the structures to their minima, take differences between phases, and work out the members' spread and shares.", "caveats": ["It was published in Cc, but has C2/c within 0.1 Å."]}, "notes": ["Energies in BEEF-vdW, by VASP. Each spread is one standard deviation over its ensemble of functionals, with the structures and densities held.", "It wasn't set against any competing phase."], "caution": "Some of these results are doubtful; see the notes after them.", "structure": {"cell": {"a": 10.615, "b": 9.424, "c": 5.877, "beta": 109.62}, "sites": [["Na", "4e", 0, 0.088, 0.25], ["Na", "4e", 0, 0.7159, 0.25], ["V", "8f", 0.2078, 0.4102, 0.2327], ["O", "8f", 0.1276, 0.1001, 0.6662], ["O", "8f", 0.1434, 0.2513, 0.1738], ["O", "8f", 0.1476, 0.4967, 0.4498]], "relaxed_in": "r²SCAN", "starting_structure": "a measured one from the Crystallography Open Database"}, "values": {"formation_energy_in_BEEF-vdW_in_eV_per_atom": "-2.372 (relaxed again to a volume 8% larger than its ground state's)", "spread_of_the_formation_energy_over_BEEF-vdW's_ensemble_in_eV_per_atom": "0.212 (relaxed again to a volume 8% larger than its ground state's)"}, "notes_on_the_results": {"notes": ["The crystal was relaxed again in BEEF-vdW, without spin, as its ground state had no moments, and its volume grew by 8.0%.", "Formation energy: −2.372 eV per atom, with a spread of 0.212, from bcc Na (space group Im-3m), bcc V (space group Im-3m) and O₂ molecules.", "In BEEF-vdW the crystal relaxed again to a volume 8% larger than its ground state's. So a difference from a value for the ground state's structure may be partly the structure's."], "on_the_method": {"uncertainty_of_the_calculation": {"formation energy": "0.21 eV per atom"}}}, "run_times": {"this_calculation": ["VASP, BEEF-vdW single point, 2 runs (20 atoms): 25 s (18 k-points, light settings) and 79 s (75 k-points) on 32 vCPUs (Intel Xeon).", "The learned potential PET-OMat, finite-difference Hessian to precondition DFT's relaxation (20 atoms): 12 s on 4 vCPUs (AMD EPYC).", "VASP, BEEF-vdW relaxation (20 atoms, 18 k-points, 7 steps): 3.7 min on 32 vCPUs (Intel Xeon).", "VASP, BEEF-vdW single point with its error ensemble (20 atoms, 75 k-points): 97 s on 32 vCPUs (Intel Xeon).", "VASP, BEEF-vdW single point with its error ensemble, 3 runs: from 9 s (1 atom, 15×15×15 k-mesh) to 4.4 min (2 atoms, 1 k-point, spin-polarised) on 16 vCPUs, summing to 4.9 min.", "Together these used 5.1 vCPU-hours."]}}